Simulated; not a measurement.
{"formula": "BaBiZnF7", "space_group": "P2_1/c", "property": "orbital make-up of the electronic states", "method": {"name": "r²SCAN, with Löwdin's projections of the states", "program": "our DFT code", "known_error": "In our tests on 61 crystals, our DFT code and VASP agreed within 0.05 eV on a centre and 1 point on a share nine times in ten, but another choice of orbitals often changes a share by 10 to 60% of itself, and typically moves a centre by 0.1 eV, or by 0.3 for an early metal's d and 0.7 for a metal's p."}, "notes": ["Our DFT code projects the states on free atoms' orbitals, made orthogonal by Löwdin's method, and our own script averages over energy, so counts and shares are approximate.", "A shell's centre is the mean energy of the middle 80% of its filled states, over all its element's atoms, and its marks are the means around their 10% and 90% points. Its count includes its share of the bonds, so a formally empty shell has one too.", "What a shell has below the lowest energy that is counted, as in the 2s bands of N, O and F, is left out, so its count can be short.", "In our tests against measurement (in arXiv:1505.05245 and arXiv:2007.11150), r²SCAN put the d states of Zn and Cd 1.6 to 3.2 eV too high.", "Energies are from the valence-band top, and states are counted down to −12 eV, or −17 for Ba 5p, Bi 6s and Zn 3d. A shell may have gaps between its marks, so its centre is a mean and needn't be a level. Weight in a distant band can pull a mark far out, and the centre too.", "The shares of the highest filled and the lowest empty state are means over any states that are degenerate with them. Those within 0.3 eV can differ, since a flatter band nearby can outweigh that state.", "The rest of the states lies in shells that aren't named, such as most elements' outer s, or in no orbital, as between the atoms. Most metals' empty p shells aren't projected on, so their neighbours' counts and shares take in part of that weight.", "The empty d shell of Ba is projected on for the shares, and not for the counts.", "The d shell of Ba is wide enough to take in part of the neighbours' states, so its weight in the filled states can be too high.", "These states are calculated without spin–orbit coupling, which would split Ba 5p and Bi 6p.", "The remaining notes are on the crystal's structure and ground state.", "Without spin–orbit coupling, the gap in r²SCAN of a compound of Pb, Bi or Po can be far wider than the real one, as it is in PbTe and Bi₂Te₃.", "With spin–orbit coupling a gap in r²SCAN is usually too narrow, so it needn't be nearer the real one than the gap without."], "caution": "The crystal's structure or ground state is in some doubt; see the notes after the results.", "values": {"filled_shells": {"Ba 5p": {"electrons_per_atom": 6.0, "centre_eV": -9.4, "lower_mark_eV": -9.5, "upper_mark_eV": -8.4}, "Bi 6s": {"electrons_per_atom": 1.9, "centre_eV": -6.94, "lower_mark_eV": -8.9, "upper_mark_eV": -0.2}, "Bi 6p": {"electrons_per_atom": 1.0, "centre_eV": -3.81, "lower_mark_eV": -4.7, "upper_mark_eV": -2.3}, "Zn 3d": {"electrons_per_atom": 10.0, "centre_eV": -3.05, "lower_mark_eV": -4.4, "upper_mark_eV": -0.8}, "F 2p": {"electrons_per_atom": 5.7, "centre_eV": -2.45, "lower_mark_eV": -4.4, "upper_mark_eV": -1.0}}, "shares_within_0.3_eV_of_the_valence_band_top_percent": {"F 2p": 70, "Bi 6s": 17, "Zn 3d": 10, "Bi 6p": 1, "Ba 5d": 1, "the rest": 1}, "shares_within_0.3_eV_of_the_conduction_band_bottom_percent": {"Bi 6p": 63, "F 2p": 15, "Ba 5d": 4, "Bi 6s": 1, "the rest": 18}, "shares_of_the_highest_filled_state_percent": {"F 2p": 72, "Bi 6s": 21, "Zn 3d": 6, "Bi 6p": 1, "the rest": 1}, "shares_of_the_lowest_empty_state_percent": {"Bi 6p": 62, "F 2p": 15, "Ba 5d": 6, "Bi 6s": 1, "the rest": 17}}, "structure": {"cell": {"a": 5.613, "b": 10.948, "c": 9.645, "beta": 93.62}, "sites": [["Ba", "4e", 0.2501, 0.1564, 0.4725], ["Bi", "4e", 0.2265, 0.5766, 0.3635], ["Zn", "4e", 0.2892, 0.6485, 0.7107], ["F", "4e", 0.0158, 0.7436, 0.2755], ["F", "4e", 0.1064, 0.5172, 0.1516], ["F", "4e", 0.1481, 0.0048, 0.1135], ["F", "4e", 0.1812, 0.7289, 0.5294], ["F", "4e", 0.4057, 0.5513, 0.8664], ["F", "4e", 0.4169, 0.1142, 0.9089], ["F", "4e", 0.4997, 0.7059, 0.2761]], "relaxed_in": "r²SCAN", "starting_structure": "a calculated one from the Alexandria database"}, "ground_state": {"method": "r²SCAN", "program": "our DFT code", "energy_above_hull_meV_per_atom": 31, "magnetic_order": "none"}, "notes_on_the_results": {"notes": ["The highest energy at which Ba 5p holds most of the states is −9.26 eV, and the next band begins 0.45 eV above that.", "The remaining notes are on the crystal's structure and ground state.", "The ground state's band edges weren't searched for again with spin–orbit coupling, so its gap with that may be too wide."]}, "run_times": {"this_property": ["Our DFT code, r²SCAN single point with density of states, 2 runs (40 atoms, 45 k-points, 300-point k-mesh for the density of states): 1.9 to 2.1 min each on 16 vCPUs (AMD EPYC).", "Of these, the runs added for the analysis of the shells (methods run: r²SCAN) used 33 vCPU-minutes.", "Of these, the runs added for the analysis of the band edges (methods run: r²SCAN) used 30 vCPU-minutes.", "A calculation may also rest on runs that weren't added for it."]}}